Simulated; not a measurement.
{"formula": "Mg7Au2In", "space_group": "I4/mmm", "property": "electric field gradients and quadrupole couplings", "method": {"name": "r²SCAN", "program": "dft", "known_error": "These runs use's own PAW data, which differ from the ground state's."}, "notes": ["The gradients are for atoms at rest. Vzz is the tensor's principal value of largest size. A coupling is the size of eQVzz/h, for the isotope's tabulated quadrupole moment Q (Stone, IAEA, INDC(NDS)-0833, 2021). A site's number counts its element's sites in the structure's order.", "Spin–orbit coupling is left out, which can move the gradients at and beside Au and In. In our tests it moved some heavy elements' by next to nothing, and Bi's in Bi₂Se₃ by over half."], "caution": "Some of these results are doubtful; see the notes after them.", "structure": {"cell": {"a": 4.554, "c": 20.948}, "sites": [["Mg", "2a", 0, 0, 0], ["Mg", "4d", 0, 0.5, 0.25], ["Mg", "8g", 0, 0.5, 0.1012], ["Au", "4e", 0, 0, 0.1717], ["In", "2b", 0, 0, 0.5]], "relaxed_in": "r²SCAN", "starting_structure": "a calculated one from the Alexandria database"}, "values": {"sites": {"Mg1": {"Vzz_1e21_V_per_m2": -0.02}, "Mg2": {"Vzz_1e21_V_per_m2": -0.51, "asymmetry": 0.0, "isotope": "25Mg", "quadrupole_coupling_size_MHz": 2.46, "highest_NQR_line_MHz": 0.738}, "Mg3": {"Vzz_1e21_V_per_m2": -1.32, "asymmetry": 0.88, "isotope": "25Mg", "quadrupole_coupling_size_MHz": 6.36, "highest_NQR_line_MHz": 1.72}, "Au": {"Vzz_1e21_V_per_m2": 1.04, "asymmetry": 0.0, "Vzz_axis": "along c", "isotope": "197Au", "quadrupole_coupling_size_MHz": 13.8, "highest_NQR_line_MHz": 6.89}, "In": {"Vzz_1e21_V_per_m2": -2.2, "asymmetry": 0.0, "isotope": "115In", "quadrupole_coupling_size_MHz": 41.0, "highest_NQR_line_MHz": 6.84}}}, "ground_state": {"method": "r²SCAN", "program": "dft", "energy_above_hull_meV_per_atom": 26, "magnetic_order": "none"}, "notes_on_the_results": {"notes": ["At Au, a coarser mesh of k-points changes the gradient by 6%.", "By Löwdin's projections in the DFT code, Au's d orbitals hold 9.85 electrons, and dxy + dx²−y² − (dxz + dyz)/2 − dz² is 0.00, with z along the axis of Vzz. These counts move charge from anions to cations, so they compare only between sites with like neighbours, and to about 0.03 electron. A positive imbalance makes Vzz more positive, but uneven p orbitals, which aren't counted, often outweigh it.", "The gradient at Au is less sure than the known error says. Those of linear gold(I) were 11 to 38% too small, and those of square-planar gold(III) up to 1.9 mm/s off, most of all where the measured one is near zero.", "At Mg1, Mg2, Mg3 and In, a coarser mesh of k-points may change the gradient by up to a quarter, or by 0.04 × 10²¹ V/m² where it is small.", "At Mg1 the asymmetry comes out as 0.00, and 25Mg's coupling and highest NQR line as 0.077 and 0.023 MHz. Only Vzz is given as a value, and it shows only that the gradient is near zero, since in a metal so small a one may be mostly the k-mesh's noise.", "Where the asymmetry is near 1, Vzz's sign and axis say little."]}, "run_times": {"this_property": ["r²SCAN single point with electric field gradients (10 atoms, 1,944 k-points): 1.7 min on 4 vCPUs (Intel Xeon).", "r²SCAN single point with electric field gradients on a coarser k-mesh as a check (10 atoms, 1,125 k-points): 46 s on 4 vCPUs (Intel Xeon).", "r²SCAN single point (10 atoms, 512 k-points): 23 s on 4 vCPUs (AMD EPYC).", "Together these used 11 vCPU-minutes."]}}